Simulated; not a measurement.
{"title": "On chlorinated monoclinic HfO₂(-111), with 9.2 Cl per nm², one Hf atom takes 1 py", "sort": "ligand addition", "process": "A model of a step in thermal atomic layer etching. Materials and reagents are varied systematically, so this pair needn't be a known or workable etch.", "surface": "chlorinated monoclinic HfO₂(-111), with 9.2 Cl per nm². The reacting atom is one of the top Hf atoms, chosen for its bonds to Cl. As prepared it has 4 O and 3 Cl as neighbours, of which no Cl is terminal. But the starting surface here is a rebuilt form that a search found, 0.76 eV below the prepared one in r²SCAN+rVV10, in which the Hf atom has already come out onto the surface, 3.2 Å from its site, and has 5 Cl and 1 O as neighbours. Some O and Cl have also changed sites.", "notation": "Each energy is that of its equation's right side less the left, so it's negative where energy is released. What isn't in square brackets is a gas. py is pyridine.", "series": [{"series": "On chlorides, heavier halides and chlorinated surfaces, a metal atom takes 1 py", "what_changes": "the surface", "here": "chlorinated monoclinic HfO₂(-111), with 9.2 Cl per nm²"}, {"series": "On surfaces of HfO₂ that end in a halide, a metal atom takes 1 py", "what_changes": "the face or the site", "here": "chlorinated monoclinic HfO₂(-111), with 9.2 Cl per nm²"}, {"series": "On chlorinated monoclinic HfO₂(-111), with 9.2 Cl per nm², one Hf atom takes 1 of a neutral base", "what_changes": "the ligand", "here": "py"}, {"series": "On chlorinated monoclinic HfO₂(-111), with 9.2 Cl per nm², one Hf atom takes one py after another", "what_changes": "their number", "here": 1}], "method": {"slab": "The slab was cut from the bulk crystal, with 3 trilayers, of which the lowest is held. Some of the top layer's O were each exchanged for two Cl, at places that were sought with the learned potential PET-MAD and ranked in r²SCAN+rVV10. Its back has the same ending, which is held too. For this record DFT relaxed all but the 42 held atoms of the slab's 120 (Hf₃₆O₆₀Cl₂₄), in a periodic cell of 11.87 by 12.09 Å at 114° (1.31 nm²) that is 30 Å high.", "dft": "Plane-wave PAW DFT in our DFT code, with a cutoff of 570 eV (around which the plane waves fade out), the Γ point alone, Gaussian smearing of 0.02 eV and a dipole correction. Each gas is one molecule in a box, at the same cutoff. Structures were converged on r²SCAN+rVV10's own forces, to 0.03 eV/Å unless a doubt says otherwise, by our optimiser, in which a learned potential only chooses the next point. Each energy is then a single point with a search for lower electronic states, magnetic ones included. The values in HSE06-D3(BJ), rev-vdW-DF2, RPBE and ωB97M-V are such single points on r²SCAN+rVV10's structures, and not those methods' own minima or saddles. RPBE has no dispersion term, so can put a state that dispersion binds, as it does a large adsorbed molecule, far too high.", "search": "Each changed surface was searched with the potential PET-MAD-S 1.6, learned from r²SCAN without spin, with D3(BJ) added, in 288 to 768 relaxations from random starts, short hot dynamics, ligands placed anew and hops of anions. Only forms in which every ligand is whole and bonded to the reacting atom, and no other metal atom has moved by over 1.6 Å, were counted. Those counts include a deeper search, from new starts and with more moves of anions, for the starting surface, the surface with 1 py on its Hf atom and the surface without its Hf atom and 4 Cl. The prepared surface stays the start unless DFT puts another form over 0.1 eV lower. The vacancy was also searched without the limit on moves, which gained 0.1 eV at most. More starts were then made from these states' forms and their relatives' (with other ligands, or more or fewer, on this slab or a like one), and most were first relaxed and ranked with a second learned potential. Such a start led DFT to the given form of [the starting surface]. This record's counts and times leave out that ranking, and the starts that weren't kept. Molecules' shapes and spins were searched with the learned potential OrbMol-v2. DFT relaxed the lowest one or few of each, and its own lowest is given. A lower form may exist."}, "known_errors": ["This sort of step hasn't been checked against measurements on surfaces.", "A search with twice the effort and another seed led DFT to a form of one of the changed surfaces over 0.1 eV lower in 11 of 46 repeated cases (by up to 1.33 eV). Those repeats were made without any deeper search. On halides, slabs with 1.5 to 2.1 times the atoms changed 12 cases' energies by 0.076 eV on average (2.1% of their mean size), and by at most 0.22. VASP, on the same structures and where it found the same total moments, changed 26 cases' energies by 0.035 eV on average (1.3% of their mean size), and by at most 0.18. A finer k-mesh changed 24 cases' energies by 0.007 eV on average (0.2% of their mean size), and by at most 0.08.", "With two or more ligands on the atom, one search alone can miss a far lower form. ", "Molecules and crystals passed our check of the changes between like cases, against measured or tabulated enthalpies, which include the vibrations that these energies lack. r²SCAN+rVV10's mean errors, with their shares of the enthalpies' mean size, were 0.17 eV (5%) for 19 sublimations of halides, 0.10 eV (9%) for 13 gaseous dimers and adducts, 0.31 eV (33%) for 9 gas reactions that each exchange two to four F for Cl (half of it from InF₃ alone) and 0.33 eV (35%) for 4 reactions that form gaseous acetylacetonates. In the first two groups its values mostly lie above the enthalpies. On r²SCAN+rVV10's structures the four shares were 4, 8, 50 and 52% in HSE06-D3(BJ); 11, 10, 39 and 46% in rev-vdW-DF2; 43, 42, 41 and 53% in RPBE; 4, 5, 35 and 24% in ωB97M-V.", "Energies are electronic ones, extrapolated to no smearing, with no zero-point, thermal or entropy terms and no spin–orbit coupling. They hold for this slab and coverage, and the slab's size wasn't varied for this case.", "These are differences between minima. No barrier was calculated, nor any decomposition of the ligands, and each gas is the one written molecule, though some would condense or form larger ones."], "doubts": ["Its Cl are crowded, as close as about 3 Å, so taking one off also releases strain."], "values": [{"quantity": "energy to take up the last ligand", "definition": "[the starting surface] + pyridine → [the surface with 1 py on its Hf atom]", "eV": {"r²SCAN+rVV10": -0.93, "HSE06-D3(BJ)": -0.9, "rev-vdW-DF2": -0.89, "RPBE": -0.47, "ωB97M-V": -0.89}, "agreement": "The 4 methods with dispersion agree on the sign, and span 0.04 eV, or 4% of r²SCAN+rVV10's value. RPBE, without dispersion, has the same sign as r²SCAN+rVV10."}, {"quantity": "energy for the atom to leave with its ligands", "definition": "[the surface with 1 py on its Hf atom] → [the surface without its Hf atom and 4 Cl] + HfCl₄(py)", "eV": {"r²SCAN+rVV10": 2.17, "HSE06-D3(BJ)": 2.41, "rev-vdW-DF2": 1.81, "RPBE": 0.0, "ωB97M-V": 2.33}, "agreement": "The 4 methods with dispersion agree on the sign, and span 0.60 eV, or 28% of r²SCAN+rVV10's value."}, {"quantity": "energy for the atom to leave as its plain halide", "definition": "[the starting surface] → [the surface without its Hf atom and 4 Cl] + HfCl₄", "eV": {"r²SCAN+rVV10": 2.27, "HSE06-D3(BJ)": 2.53, "rev-vdW-DF2": 1.85, "RPBE": 0.02, "ωB97M-V": 2.51}, "agreement": "The 4 methods with dispersion agree on the sign, and span 0.68 eV, or 30% of r²SCAN+rVV10's value."}, {"quantity": "energy of the whole removal from this site", "definition": "[the starting surface] + pyridine → [the surface without its Hf atom and 4 Cl] + HfCl₄(py)", "eV": {"r²SCAN+rVV10": 1.23, "HSE06-D3(BJ)": 1.51, "rev-vdW-DF2": 0.92, "ωB97M-V": 1.44}}], "notes": ["With 1 py, 1 of the surface's own O has changed site. That state's energy includes this, on which the methods can differ much.", "With 1 py, the Hf atom has moved 4.0 Å from its place in the rebuilt surface, and is already partly removed.", "Around the vacancy, 1 of the surface's own O has changed site. That state's energy includes this, on which the methods can differ much."], "states": {"about": "All of these are r²SCAN+rVV10's, unless a key names another method. An atom's number is its place in the cell, and a bonded neighbour is any atom within about 1.3 times the sum of the covalent radii. A slab's gap and edges are those of the whole thin slab at its k-points, surface states and underside included, so they aren't the material's own. Where a molecule has no bound empty level, its LUMO is a state of its box. The dipole is the whole cell's, and is positive where its positive end is on top. Numbers differ from state to state. Positions are those of the reacting atom, its ligands and their bonded neighbours, or of the atoms around a vacancy, with the vacuum along +z.", "each": [{"state": "the starting surface", "formula": "Hf₃₆O₆₀Cl₂₄", "other_starts_relaxed_by_dft_lie_higher_by_eV": [0.72, 0.72, 0.75, 0.76], "bonded_neighbours_Å": {"Hf107": "O104 2.06, Cl109 2.29, Cl110 2.34, Cl120 2.50, Cl114 2.52, Cl116 2.86"}, "bonds_that_tie_it_to_the_surface_Å": {"Hf107": [2.06, 2.5, 2.52, 2.86]}, "bader_charges_e": {"Hf107": 2.5}, "gap_eV": {"r²SCAN+rVV10": 3.55, "HSE06-D3(BJ)": 4.51}, "band_edges_from_the_vacuum_eV": {"r²SCAN+rVV10": {"highest_filled": -7.9, "lowest_empty": -4.36}, "HSE06-D3(BJ)": {"highest_filled": -8.5, "lowest_empty": -4.0}}, "dipole_e_Å": -0.1, "positions_Å": "O104 6.71 9.08 15.71; Hf107 6.29 8.54 17.65; Cl109 7.94 8.76 19.23; Cl110 4.61 7.65 19.00; Cl114 7.03 6.25 16.92; Cl116 3.93 8.69 16.04; Cl120 5.54 10.93 17.63"}, {"state": "the surface with 1 py on its Hf atom", "formula": "Hf₃₆C₅H₅NO₆₀Cl₂₄", "other_starts_relaxed_by_dft_lie_higher_by_eV": [0.2, 0.22, 1.19, 1.36, 1.36, 1.52], "bonded_neighbours_Å": {"Hf107": "N121 2.32, Cl111 2.34, Cl113 2.34, Cl114 2.45, Cl116 2.57, Cl119 2.58"}, "bonds_that_tie_it_to_the_surface_Å": {"Hf107": [2.45, 2.57, 2.58]}, "ligands'_bonds_to_metal_atoms_Å": ["py: N121–Hf107 2.32"], "rise_from_its_starting_place_Å": 1.27, "bader_charges_e": {"Hf107": 2.51, "N121": -1.38, "sum over the ligands": 0.12}, "gap_eV": {"r²SCAN+rVV10": 3.5, "HSE06-D3(BJ)": 4.46}, "band_edges_from_the_vacuum_eV": {"r²SCAN+rVV10": {"highest_filled": -6.95, "lowest_empty": -3.45}, "HSE06-D3(BJ)": {"highest_filled": -7.57, "lowest_empty": -3.11}}, "dipole_e_Å": 0.65, "positions_Å": "Hf107 8.87 5.71 18.92; Cl111 10.29 6.14 20.73; Cl113 7.33 4.41 20.11; Cl114 10.06 3.80 17.95; Cl116 10.42 7.22 17.54; Cl119 7.17 5.78 16.98; N121 7.68 7.64 19.42; C122 8.31 8.81 19.62; C123 7.63 9.99 19.87; C124 6.24 9.97 19.92; C125 5.59 8.76 19.73; C126 6.33 7.62 19.48; H127 9.39 8.79 19.57; H128 8.19 10.90 20.00; H129 5.68 10.88 20.09; H130 4.51 8.69 19.75; H131 5.86 6.67 19.32"}, {"state": "pyridine", "formula": "C₅H₅N", "bader_charges_e": {"N1": -1.24}}, {"state": "the surface without its Hf atom and 4 Cl", "formula": "Hf₃₅O₆₀Cl₂₀", "other_starts_relaxed_by_dft_lie_higher_by_eV": [0.0, 0.34, 0.34, 0.5], "bonded_neighbours_Å": {"Cl115": "Hf94 2.48, Hf101 2.60", "O104": "Hf88 1.93, Hf101 1.98", "Hf101": "O104 1.98, O98 1.98, O77 2.00, O93 2.15, O87 2.29, Cl115 2.60", "Hf94": "O99 2.06, O85 2.11, O82 2.12, O93 2.16, O73 2.22, Cl115 2.48, Cl111 2.68", "Cl108": "Hf59 2.53, Hf89 2.55", "Cl109": "Hf95 2.54, Hf100 2.62", "Hf89": "O105 2.04, O80 2.05, O85 2.20, O83 2.25, O71 2.34, Cl114 2.38, Cl108 2.55", "Hf88": "O104 1.93, O84 2.08, O92 2.14, O79 2.20, O72 2.24, O87 2.26, Cl113 2.69"}, "gap_eV": {"r²SCAN+rVV10": 3.48, "HSE06-D3(BJ)": 4.45}, "dipole_e_Å": 0.34, "positions_Å": "Hf88 2.24 9.04 14.48; Hf89 7.80 5.41 14.71; Hf94 8.46 9.37 14.71; Hf101 5.12 10.62 14.81; O104 3.85 9.27 15.52; Cl108 5.81 6.82 13.96; Cl109 3.71 5.14 16.27; Cl115 6.57 9.03 16.29"}, {"state": "HfCl₄(py)", "formula": "HfC₅H₅NCl₄", "bonded_neighbours_Å": {"Hf1": "Cl4 2.34, Cl2 2.34, Cl3 2.34, Cl5 2.34, N6 2.42"}, "bader_charges_e": {"Hf1": 2.45, "Cl2": -0.63, "Cl3": -0.63, "Cl4": -0.63, "Cl5": -0.63, "N6": -1.36}, "homo_lumo_gap_eV": {"r²SCAN+rVV10": 4.38, "HSE06-D3(BJ)": 5.3}, "positions_Å": "Hf1 11.84 9.59 8.62; Cl2 11.01 11.56 7.68; Cl3 11.09 9.01 10.76; Cl4 13.92 10.44 9.27; Cl5 12.68 7.93 7.21; N6 9.66 8.75 7.98; C7 9.43 7.70 7.18; C8 8.15 7.26 6.88; C9 7.06 7.93 7.42; C10 7.30 9.01 8.26; C11 8.61 9.39 8.51; H12 10.30 7.21 6.77; H13 8.02 6.41 6.22; H14 6.05 7.61 7.21; H15 6.49 9.57 8.71; H16 8.83 10.23 9.16"}, {"state": "HfCl₄", "formula": "HfCl₄", "bonded_neighbours_Å": {"Hf1": "Cl5 2.30, Cl4 2.30, Cl2 2.30, Cl3 2.30"}, "bader_charges_e": {"Hf1": 2.39, "Cl5": -0.6}}]}, "run_times": ["r²SCAN+rVV10 relaxation in our DFT code, with the learned potential PET-MAD choosing the steps, 24 runs (115 to 131 atoms): 49 to 295 s each on 16 vCPUs (AMD EPYC, AMD EPYC 9755, Intel Xeon).", "r²SCAN+rVV10 single point in our DFT code, with a search for lower electronic states, 24 runs (115 to 131 atoms): 109 to 1,253 s each on 16 vCPUs (AMD EPYC, AMD EPYC 9755, Intel Xeon).", "search for low forms with the learned potential PET-MAD and D3(BJ), 4 runs (115 to 131 atoms): 2,435 to 5,749 s each on 16 vCPUs (AMD EPYC, Intel Xeon).", "search for low forms with the learned potential PET-MAD and D3(BJ), 3 runs (115 to 120 atoms): 1,703 to 2,134 s each on 32 vCPUs (AMD EPYC, Intel Xeon).", "rev-vdW-DF2 single point in our DFT code, with a search for lower electronic states, 4 runs (115 to 131 atoms): 59 to 175 s each on 16 vCPUs (AMD EPYC, AMD EPYC 9755).", "RPBE single point in our DFT code, with a search for lower electronic states, 4 runs (115 to 131 atoms): 42 to 152 s each on 16 vCPUs (AMD EPYC, AMD EPYC 9755).", "HSE06-D3(BJ) single point in our DFT code, with a search for lower electronic states (120 atoms): 22 s on one H100.", "ωB97M-V single point in our DFT code, with a search for lower electronic states (120 atoms): 77 s on one H100.", "HSE06-D3(BJ) single point in our DFT code, with a search for lower electronic states, 2 runs (115 to 131 atoms): 547 to 827 s each on 16 vCPUs (AMD EPYC).", "a run of our DFT code that needed more memory (131 atoms): 3,467 s on 16 vCPUs (Intel Xeon).", "ωB97M-V single point in our DFT code, with a search for lower electronic states (131 atoms): 2,684 s on 32 vCPUs (Intel Xeon).", "search for a molecule's low forms with the learned potential OrbMol-v2, 3 runs (5 to 16 atoms): 9 to 50 s each on 8 vCPUs (AMD EPYC, Intel Xeon).", "r²SCAN+rVV10 relaxation of a molecule in our DFT code, with the learned potential OrbMol-v2 choosing the steps, 3 runs (5 to 16 atoms): 17 to 208 s each on 16 vCPUs (AMD EPYC).", "r²SCAN+rVV10 single point of a molecule in our DFT code, with a search for lower electronic states, 2 runs (5 to 11 atoms): 41 to 74 s each on 8 vCPUs (AMD EPYC).", "rev-vdW-DF2 single point of a molecule in our DFT code, with a search for lower electronic states, 2 runs (5 to 11 atoms): 23 to 30 s each on 8 vCPUs (AMD EPYC).", "RPBE single point of a molecule in our DFT code, with a search for lower electronic states, 2 runs (5 to 11 atoms): 12 to 16 s each on 8 vCPUs (AMD EPYC).", "HSE06-D3(BJ) single point of a molecule in our DFT code, with a search for lower electronic states (11 atoms): 37 s on 8 vCPUs (AMD EPYC).", "ωB97M-V single point of a molecule in our DFT code, with a search for lower electronic states (11 atoms): 92 s on 8 vCPUs (AMD EPYC).", "HSE06-D3(BJ) single point in our DFT code, with a search for lower electronic states (115 atoms): 23 s on one H200.", "ωB97M-V single point in our DFT code, with a search for lower electronic states (115 atoms): 60 s on one H200.", "r²SCAN+rVV10 single point of a molecule in our DFT code, with a search for lower electronic states (16 atoms): 109 s on 16 vCPUs (AMD EPYC).", "rev-vdW-DF2 single point of a molecule in our DFT code, with a search for lower electronic states (16 atoms): 57 s on 16 vCPUs (AMD EPYC).", "RPBE single point of a molecule in our DFT code, with a search for lower electronic states (16 atoms): 30 s on 16 vCPUs (AMD EPYC).", "HSE06-D3(BJ) single point of a molecule in our DFT code, with a search for lower electronic states (16 atoms): 17 s on one H200.", "ωB97M-V single point of a molecule in our DFT code, with a search for lower electronic states, 2 runs (5 to 16 atoms): 16 to 24 s each on one H200.", "HSE06-D3(BJ) single point of a molecule in our DFT code, with a search for lower electronic states (5 atoms): 12 s on one H100.", "ωB97M-V single point in our DFT code, with a search for lower electronic states (115 atoms): 2,744 s on 16 vCPUs (AMD EPYC)."]}